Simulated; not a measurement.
{"formula": "Cu3Sn", "space_group": "Fm-3m", "property": "surface energy and work function", "of": {"face": "(1 1 0)", "termination": "Cu3Sn, with Cu3Sn at 2.15 Å beneath it as cut"}, "method": {"name": "r²SCAN on a slab", "program": "dft", "known_error": "In our r²SCAN tests, work functions were 0.2 eV too low on average and up to 0.7 (37 faces of 16 crystals), and five elements' mean surface energies within 21% of measurement; compounds' are untested."}, "notes": ["The surface stress is rough: in our test on one face of a metal, it went from 0.8 to 1.9 N/m with the mesh and the thickness.", "The cut breaks 30.6 Cu–Cu (2.63 to 3.04 Å) and 30.6 Cu–Sn (2.63 to 3.04 Å) bonds per nm², for the two new faces together.", "The slab is bare and stoichiometric. A learned potential (PET-OMat) chose its cut and starting positions, from which r²SCAN relaxed it, with its middle held. A reconstruction may have been missed, and no other thickness was tried.", "The values leave out spin–orbit coupling.", "The remaining notes are on the crystal's structure and ground state.", "r²SCAN puts grey tin, the reference for Sn, about 0.1 eV per atom too far below white tin, the metal (against the real difference in Mehl et al., arXiv:2010.07168). So a metal's formation energy can be about 0.1 eV too high for each Sn atom, as our fit to measured intermetallics also finds, with a wide scatter. That changes its energy above the hull only where elemental Sn is a competing phase."], "caution": "Some of these results are doubtful; see the notes after them.", "values": {"surface_energy_J_per_m2": 0.84, "work_function_eV": 4.52, "tensile_surface_stress_averaged_over_directions_N_per_m": 2.6, "outer_atoms_move_out_from_slab_middle_A": {"Cu": -0.22, "Sn": 0.52}}, "structure": {"cell": {"a": 6.082}, "sites": [["Cu", "4a", 0, 0, 0], ["Cu", "8c", 0.25, 0.25, 0.25], ["Sn", "4b", 0.5, 0.5, 0.5]], "relaxed_in": "r²SCAN", "starting_structure": "a calculated one from the Materials Project", "slab": {"atoms": 28, "thickness_A": 15.1, "surface_cell": {"a": 4.3, "b": 6.08, "gamma": 90.0}}}, "ground_state": {"method": "r²SCAN", "program": "dft", "energy_above_hull_meV_per_atom": 89, "magnetic_order": "none"}, "notes_on_the_results": {"notes": ["Relaxed in a learned potential, the crystal itself gains a little by distorting, which may have lowered this surface energy by up to 0.07 J/m².", "The remaining notes are on the crystal's structure and ground state.", "Another structure of this formula, one from the Materials Project in space group P6_3/mmc, lies 62 meV per atom below the crystal."]}, "run_times": {"this_property": ["The learned potential PET-OMat, first guess at the structure, which DFT may not use (4 atoms): 8 s on 4 vCPUs (AMD EPYC).", "The learned potential PET-OMat, screening and relaxations of candidate slabs, 3 runs (at most 112 atoms): from 69 s (1 face) to 2.4 min (8 faces) on 16 vCPUs, summing to 4.9 min.", "r²SCAN relaxation in a fixed cell, 4 runs (cell with vacuum): from 27 s (28 atoms, 54 k-points, 3 steps) to 50 s (40 atoms, 45 k-points, 4 steps) on 16 vCPUs (AMD EPYC), summing to 2.6 min.", "r²SCAN single point, 6 runs: from 27 s (8 atoms, 2,002 k-points) to 57 s (40 atoms, 91 k-points, cell with vacuum) on 16 vCPUs (AMD EPYC), summing to 4.3 min.", "r²SCAN single point (4 atoms, 3,627 k-points): 50 s on 4 vCPUs (AMD EPYC).", "Together these used 3.2 vCPU-hours.", "These runs were for 4 cuts of its faces together."]}}